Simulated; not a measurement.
{"series": "Loss of NH2 from MO2(NH2)2 as a radical, in the gas", "what_changes": "the central atom, M", "about": "These values are gathered from the members' own records, and the series may have further members that aren't given here. A pair of members is compared in the methods that have both. The methods disagree on it if two put it in opposite orders, each by more than any stated margin, and it's otherwise too close to tell if one is within that margin. Signs are counted likewise. A percentage is null where the mean size is within the margin. Agreement between methods doesn't show that they're right.", "quantities": [{"quantity": "the reaction's enthalpy at 298 K, in kJ/mol", "methods_and_checks": ["Single points, in Gaussian bases, on PBE0-D3(BJ) structures, with shared vibrational and spin–orbit terms. CCSD(T) is in a triple-zeta basis, with MP2's correction to quadruple zeta. A member may never have been made. The check that follows covers only the members that are marked as within it. On 30 measured transition metals' bond enthalpies (nearly all to F, Cl or methyl, and none of them to Zr or Hf), ωB97M-V is off by a mean of 18 kJ/mol (4.8%), and passes the marks that were set beforehand."], "members": [{"member": "CrO2(NH2)2", "note": "ωB97M-V's reaction energy is 27 kJ/mol below CCSD(T)'s 282 (both electronic), so the main value is unsure. CCSD(T) is unsure for CrO2(NH2), whose T1 diagnostic is 0.044.", "ωB97M-V": 242.7, "PBE0-D3(BJ)": 251.3, "r²SCAN-D4": 284.3, "ωB97M(2)": 306.8, "CCSD(T)": 269.3}, {"member": "MoO2(NH2)2", "ωB97M-V": 365.3, "PBE0-D3(BJ)": 366.8, "r²SCAN-D4": 368.3, "ωB97M(2)": 372.7, "CCSD(T)": 365.2}, {"member": "WO2(NH2)2", "ωB97M-V": 412.6, "PBE0-D3(BJ)": 411.0, "r²SCAN-D4": 407.8, "ωB97M(2)": 418.7, "CCSD(T)": 410.1}], "agreement": {"margin": 4.0, "all methods": {"on_each_member's_sign": {"agree": 3, "disagree": 0}, "on_each_pair's_order": {"agree": 3, "disagree": 0}}, "PBE0-D3(BJ) against ωB97M-V": {"on_each_member's_sign": {"agree": 3, "disagree": 0}, "on_each_pair's_order": {"agree": 3, "disagree": 0}, "mean_difference": 2.83, "mean_absolute_difference_as_percent_of_the_mean_size": 1.1, "mean_absolute_difference_in_changes_between_members_as_percent_of_their_mean_size": 6.0}, "r²SCAN-D4 against ωB97M-V": {"on_each_member's_sign": {"agree": 3, "disagree": 0}, "on_each_pair's_order": {"agree": 3, "disagree": 0}, "mean_difference": 13.3, "mean_absolute_difference_as_percent_of_the_mean_size": 4.8, "mean_absolute_difference_in_changes_between_members_as_percent_of_their_mean_size": 27.3}, "ωB97M(2) against ωB97M-V": {"on_each_member's_sign": {"agree": 3, "disagree": 0}, "on_each_pair's_order": {"agree": 3, "disagree": 0}, "mean_difference": 25.9, "mean_absolute_difference_as_percent_of_the_mean_size": 7.6, "mean_absolute_difference_in_changes_between_members_as_percent_of_their_mean_size": 34.1}, "CCSD(T) against ωB97M-V": {"on_each_member's_sign": {"agree": 3, "disagree": 0}, "on_each_pair's_order": {"agree": 3, "disagree": 0}, "mean_difference": 8.0, "mean_absolute_difference_as_percent_of_the_mean_size": 2.9, "mean_absolute_difference_in_changes_between_members_as_percent_of_their_mean_size": 17.1}}}, {"quantity": "the length of the bond that breaks, in Å", "methods_and_checks": ["Relaxed in PBE0-D3(BJ), in the DFT code. On 33 measured gas-phase bond lengths, PBE0-D3(BJ) is off by a mean of 0.009 Å (0.5%), and passes the marks that were set beforehand."], "members": [{"member": "CrO2(NH2)2", "PBE0-D3(BJ)": 1.799}, {"member": "MoO2(NH2)2", "PBE0-D3(BJ)": 1.934}, {"member": "WO2(NH2)2", "PBE0-D3(BJ)": 1.938}]}]}